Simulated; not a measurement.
{"property": "binding energies and charge levels of a defect pair", "host": "crystalline InGaZnO₄, with Ga and Zn ordered in rows", "formula": "InGaZnO4", "space_group": "P2/m", "defect": "Hf on a site of In next to Si on a site of Ga", "symbol": "Hf_In–Si_Ga", "method": "The defects' values and the gaps are calculated by DFT, and not measured. The main ones are the hybrid HSE06's, with PBE0's and r²SCAN's beside them where those were obtained. The program is the DFT code, a plane-wave PAW code, at 420 eV, with one mean-value k-point in each supercell. In every functional the cell is held at r²SCAN's lattice, and the host's sites and the distances between them are r²SCAN's. At each charge r²SCAN relaxed many starts in the small cell (sites, bonds made or broken, spins and random moves), and the best of those in the main cell. HSE06 then relaxed the best few at the charges that might be stable, with further starts where a carrier might settle on one atom. PBE0, whose gap is wider, relaxed HSE06's lowest states again. Charged cells have Kumagai and Oba's correction (Phys. Rev. B 89, 195205), by our own code, with the static permittivity. Band edges are the perfect crystal's in the same functional, a hybrid's from a coarse mesh plus r²SCAN's change to a fine one, and they aren't shifted to the measured gap. As a check of the size, r²SCAN's lowest structures were relaxed again in the large cell. There is no spin–orbit coupling, dispersion term or vibrational energy. Each run's spin is collinear and fixed. Open shells with no net spin were tried only on dangling bonds in a covalent crystal, or where some moments had turned over by themselves. Holes on separate anions were mostly tried only with parallel spins, so their net spin is undecided.", "known_error": "Against 60 measured levels of pairs, most of them in Si and none a deep one in an oxide, this method's HSE06 missed by 0.09 eV on average and by at most 0.42, so close levels or spins may be in the wrong order, and 14 of the 60 came out metastable or at or beyond a band's edge. Against 18 measured binding energies HSE06 missed by 0.21 eV on average and by at most 0.74, nearly always binding too strongly. Other functionals' values weren't checked against measurements. Levels in wide-gap oxides and nitrides are probably less sure, since they move with the share of exact exchange. The large cell moved about 95% of r²SCAN's levels and bindings by 0.09 eV or less, though it tends to move a layered host's further. Searching 61 defects again, with three times the random moves, found a lower state in HSE06 for 5 of them, by 0.2 to 0.5 eV, and at 7 of 183 stable charges.", "definitions": "The two parts are nearest neighbours of their kinds of site, and an interstitial lies beside its partner or on an atom beside it. A binding energy is the separate parts' energy less the pair's, so it's positive where they attract. At a fixed charge the parts share it in the cheapest way that their counted states allow, which may leave a hole (h⁺) or an electron (e⁻) to the crystal. At a given Fermi level each has its own stable charge, and electrons come and go at that level. A neutral defect is the lowest of its neutral state and its charged ones with their carriers given to the crystal, at the band's edge or self-trapped. Each charge has the lowest sites, shape and spin that were found for it, so a level may join states on unlike sites. Levels are thermodynamic. Stable charges, structures and unlabelled values are HSE06's. A level at or just beyond an edge is of a localised state, and may lie inside the real gap, above all where HSE06's is too narrow. Another functional's values are for the same charges, from its own valence band, and may lie outside its own gap. They're left out where no such state was obtained in it, or its lowest isn't counted. A state isn't counted if a carrier has over 30% of its weight spread on the far half of the atoms, so shallow, hydrogen-like levels are missing, and such a donor or acceptor shows as charged across the gap. Nor is one in which the host breaks down at an extreme charge, by joining its anions with more holes than the parts bring or by further atoms leaving their sites, though most that have a milder charge's shape do count, as do most pairs with v_O at +2. Such states weren't searched in full. A state's energy is its cell's less the perfect cell's, with its electrons exchanged at the valence band's top and no reservoir for its atoms. Its nearest atoms are in Å from its middle. An atom's moment is the spin in its share of the cell, which can be a neighbour's dangling bond's. A small v is a vacancy.", "notes_with_values_in_HSE06_unless_they_name_another_method": [], "band_gap_eV": {"HSE06": 2.98, "PBE0": 3.68, "r2SCAN": 1.78}, "binding_energies": {"at_fixed_charge": [{"reaction": "Hf_In(+1) + Si_Ga(+1) → Hf_In–Si_Ga(+2)", "binding_eV": {"HSE06": -0.13, "PBE0": -0.13, "r2SCAN": -0.12, "r2SCAN_in_the_large_cell": -0.18}}], "by_fermi_level_in_HSE06": [{"fermi_level": "the valence band's top", "reaction": "Hf_In(+1) + Si_Ga(+1) → Hf_In–Si_Ga(+2)", "binding_eV": {"HSE06": -0.13}}, {"fermi_level": "mid-gap", "reaction": "Hf_In(+1) + Si_Ga(+1) → Hf_In–Si_Ga(+2)", "binding_eV": {"HSE06": -0.13}}, {"fermi_level": "the conduction band's bottom", "reaction": "Hf_In(+1) + Si_Ga(+1) → Hf_In–Si_Ga(+2)", "binding_eV": {"HSE06": -0.13}}], "between_neutral_defects_in_HSE06": {"binding_eV": {"HSE06": -0.13}, "with_their_carriers_in_the_crystal": ["Hf_In–Si_Ga(+2)", "Hf_In(+1)", "Si_Ga(+1)"]}}, "stable_charges_in_HSE06": [2], "charge_transition_levels": [], "parts_alone": {"Hf_In": {"stable_charges_in_HSE06": [1], "charge_transition_levels": []}, "Si_Ga": {"stable_charges_in_HSE06": [1], "charge_transition_levels": []}}, "states": [{"method": "HSE06", "charge": 2, "stable_for_fermi_levels_eV": [0.0, 2.98], "net_spin_μB": 0, "structure": "One Hf lies 0.45 Å from a 6-fold site of In, with 7 O at 2.08 to 2.41 Å. One Si lies 0.38 Å from a 5-fold site of Ga, with 4 O at 1.63 to 1.67 Å. Those two atoms are 3.70 Å apart.", "energy_eV": {"HSE06": -6985.054}, "of_which_Kumagai_Oba_correction_eV": 0.585, "nearest_atoms": ["Hf 0.85 0.49 1.57", "Si -0.85 -0.49 -1.57", "O 0.51 0.29 -2.05", "O -2.24 0.33 -1.97", "O -0.84 -2.10 -1.97", "O -0.81 -0.47 0.10", "O -0.94 1.39 2.14", "O 0.73 -1.51 2.13", "O 2.55 1.48 2.23", "O 2.32 -0.41 0.25", "O 0.81 2.22 0.25", "O 0.87 0.49 3.86", "O -0.86 -0.49 -4.30"], "next_state_found": {"method": "HSE06", "higher_by_eV": {"HSE06": 0.19}, "net_spin_μB": 0, "structure": "One Hf lies on a 6-fold site of In, with 6 O at 2.05 to 2.21 Å. One Si lies 0.31 Å from a 5-fold site of Ga, with 4 O at 1.63 to 1.68 Å. Those two atoms are 3.50 Å apart."}}], "search": {"charges_tried": [0, 1, 2], "r2SCAN_relaxations_in_the_small_cell": 143, "r2SCAN_relaxations_in_the_main_cell": 5, "HSE06_relaxations": 2}, "host_crystal": {"lattice": "relaxed in r²SCAN", "primitive_cell_Å": ["6.6339 0.0247 0.0277", "-1.6478 2.8541 0.0000", "1.6985 0.9806 8.6079"], "atoms_Å": ["Ga 1.6543 2.8578 0.0470", "In 1.6927 2.8800 5.5759", "Ga 0.0327 1.9216 2.4968", "O 1.6350 2.8467 2.2002", "O 0.0520 1.9327 0.3436", "O 6.6606 1.9428 4.4664", "O 5.0066 0.9878 6.7130", "Zn 1.6929 0.9774 8.5639", "In 5.0097 2.8923 5.5897", "Zn 3.3403 1.9285 2.5878", "O 5.0529 2.9173 2.3209", "O 3.2680 1.8868 0.2505", "O 3.3670 1.9440 4.5695", "O 1.6662 0.9620 6.5822"], "static_permittivity_in_r2SCAN_xx_yy_zz": [9.2, 9.1, 17.2], "supercells": {"small": {"atoms": 84, "nearest_image_Å": 9.9}, "main": {"atoms": 168, "nearest_image_Å": 13.2, "matrix": [[-2, -3, 1], [0, 3, -1], [-1, -3, -1]], "k_point": [0.147, 0.187, -0.292]}, "large": {"atoms": 336, "nearest_image_Å": 17.3}}}, "run_times": ["search of many r²SCAN relaxations, four at a time, in the small cell, 7 runs (84 atoms): 552 to 1,475 s each on 16 vCPUs (AMD EPYC).", "r²SCAN relaxation, in the main cell, 9 runs: 58 to 194 s each on 8 vCPUs (AMD EPYC, Intel Xeon).", "HSE06 band edges, in the primitive cell (14 atoms): 20 s on 32 vCPUs (AMD EPYC).", "r²SCAN band edges, in the primitive cell, 2 runs (14 atoms): 8 to 75 s each on 32 vCPUs (AMD EPYC).", "HSE06 relaxation, in the main cell, 3 runs: 7 to 8 s each on one H100.", "r²SCAN relaxation, in the large cell: 64 s on 32 vCPUs (AMD EPYC).", "r²SCAN relaxation, in the large cell: 8 s on one H100.", "PBE0 relaxation, in the main cell, 2 runs: 7 s each on one H100.", "PBE0 band edges, in the primitive cell (14 atoms): 19 s on 32 vCPUs (AMD EPYC)."]}